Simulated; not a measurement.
{"formula": "MgNiRuSi", "space_group": "F-43m", "property": "optical response and colour of a metal", "method": {"name": "r²SCAN", "program": "dft", "known_error": "In our tests on 21 metals, its reflectance near 633 nm missed the measured one by 4 percentage points in the median, but by 19 to 28 in copper, TiN and AuAl₂, and in an earlier test by 38 in VN."}, "notes": ["The spectrum is that of independent particles, without local fields or spin–orbit coupling. The free electrons' damping isn't calculated, but taken as 0.1 eV. The transitions between bands are smeared by 0.1 eV, and their lifetimes, which would smooth peaks and dips, are left out.", "A reflectance is a flat surface's at normal incidence, and the colour is that of its mirror reflection in daylight. They and ε are means over polarisations. The film is free-standing and has that mean ε, and the sunlight is AM1.5G. The sphere is far smaller than the wavelength, and a value for a range is a mean over photon energy.", "The lowest plasmon is taken as the first energy at which ε₁ rises through zero with an ε₂ under 2, or under 5 if that zero is sharp. The strongest peak of energy loss can lie far higher. Over 8 eV ε₁ often grazes zero, so the plasmon can be many eV wide, and another zero could have counted. Its energy hasn't been tested against measurement."], "values": {"unscreened_plasma_energy_of_free_electrons_eV": 4.68, "lowest_plasmon_eV": 20.36, "interband_onset_eV": null, "reflectance_percent": {"450 nm": 41, "550 nm": 51, "633 nm": 48, "650 nm": 49}, "permittivity_at_633_nm": {"ε1": 0.88, "ε2": 15}, "interband_ε2": {"0.5 eV": 46, "0.75 eV": 34, "1 eV": 27, "1.25 eV": 24, "1.5 eV": 21, "2 eV": 15, "3 eV": 12, "5 eV": 6.8}, "colour_CIELAB": {"L*": 76, "a*": -2, "b*": 8, "C*": 8}, "sunlight_absorbed_by_an_opaque_piece_percent": 45, "daylight_through_a_10_nm_film_percent": 30, "absorption_of_a_small_sphere_in_water_um2_per_um3": {"400 to 700 nm": 18, "700 to 1350 nm": 6.5}, "mean_interband_ε2_from_800_to_2500_nm": 29}, "structure": {"cell": {"a": 5.837}, "sites": [["Mg", "4a", 0, 0, 0], ["Ni", "4c", 0.25, 0.25, 0.25], ["Ru", "4d", 0.75, 0.75, 0.75], ["Si", "4b", 0.5, 0.5, 0.5]], "relaxed_in": "r²SCAN", "starting_structure": "a calculated one from the Open Quantum Materials Database"}, "ground_state": {"method": "r²SCAN", "program": "dft", "energy_above_hull_meV_per_atom": 95, "magnetic_order": "none"}, "notes_on_the_results": {"notes": ["The mean ε₁ first rises through zero at 1.90 eV, but with an ε₂ of 15 that is too damped to count as a plasmon. The lowest zero that is sharp, or has little loss, is the plasmon at 20.36 eV.", "Up to 8 eV, the mean ε₂ of the transitions between bands has local peaks of 46 at 0.5 eV and 9.0 at 5.3 eV. It is already over 1 at 0.3 eV, the lowest energy that is looked at, so no onset is given. A clear window, in which it stays under 1 just above the plasmon, is looked for only where the plasmon lies under 5 eV.", "Between 0.5 and 5 eV, a small sphere of it in water absorbs with its most prominent peak at 4.72 eV, where its cross-section for each volume is 56 μm² per μm³ and ε is 0.55 + 6.6i. The sphere's plasmon needs ε₁ near −3.5 and a small ε₂."]}, "run_times": {"this_property": ["r²SCAN single point with independent-particle optics (4 atoms, 11×11×11 k-mesh, 52 bands, k·p interpolation between the k-points): 33 s on 4 vCPUs (Intel Xeon)."]}}